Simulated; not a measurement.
{"formula": "BiIn3S4", "space_group": "Cc", "property": "effective masses", "method": {"name": "r²SCAN+rVV10 without spin–orbit coupling or phonons, as the bare bands' conductivity masses, averaged over each edge's carriers at 300 K", "program": "The DFT code and BoltzTraP2 26.3.1", "known_error": "In our tests against HSE06 with spin–orbit coupling, r²SCAN's mean masses were 8% off for the electrons of 12 semiconductors and 13% off for the holes of nine, which were mostly too light."}, "notes": ["A carrier's mass is the harmonic mean over directions.", "The distance to the next band is the least at one k-point, among the states within 0.1 eV of the edge.", "Spin–orbit coupling on its heavy atoms can change the masses markedly.", "The remaining notes are on the crystal's structure and ground state.", "With spin–orbit coupling a gap in r²SCAN+rVV10 is usually too narrow, so it needn't be nearer the real one than the gap without."], "caution": "The crystal's structure or ground state is in some doubt; see the notes after the results.", "structure": {"cell": {"a": 13.401, "b": 7.148, "c": 8.696, "beta": 102.54}, "sites": [["Bi", "4a", 0, 0.0901, 0], ["In", "4a", 0.0297, 0.3911, 0.7802], ["In", "4a", 0.278, 0.0822, 0.6333], ["In", "4a", 0.3022, 0.3843, 0.287], ["S", "4a", 0.1734, 0.3974, 0.6315], ["S", "4a", 0.1995, 0.0974, 0.3321], ["S", "4a", 0.3701, 0.2204, 0.0705], ["S", "4a", 0.453, 0.2276, 0.7365]], "relaxed_in": "r²SCAN+rVV10", "starting_structure": "a calculated one from the Alexandria database"}, "values": {"electron_mass_mₑ": 0.25, "electron_masses_by_direction_mₑ": {"at 3° from the normal to the bc plane": 0.17, "along b": 0.31, "at 3° from c": 0.35}, "electron_density_of_states_mass_mₑ": 0.25, "effective_density_of_conduction_states_at_300_K_per_cm3": 3.1e+18, "conduction_bottom_at": "Γ", "distance_to_the_next_conduction_band_eV": 1.27, "hole_mass_mₑ": 1.7, "hole_masses_by_direction_mₑ": {"at 9° from a": 1.2, "at 9° from the normal to the ab plane": 1.6, "along b": 2.8}, "hole_density_of_states_mass_mₑ": 3.3, "effective_density_of_valence_states_at_300_K_per_cm3": 1.5e+20, "valence_top_at": "Γ", "distance_to_the_next_valence_band_eV": 0.06}, "ground_state": {"method": "r²SCAN+rVV10", "program": "dft", "energy_above_hull_meV_per_atom": 118, "magnetic_order": "none"}, "notes_on_the_results": {"notes": ["The remaining notes are on the crystal's structure and ground state.", "Spin–orbit coupling narrows the gap in r²SCAN+rVV10 little, if at all. In our tests on such compounds of Pb, Bi or Po, that gap was typically 20 to 30% narrower than HSE06's, which may itself be too wide."]}, "run_times": {"this_property": ["r²SCAN+rVV10 single point with band energies, 7 runs (16 atoms, 72 k-points): from 9 s (bands at 1 k-point) to 63 s (bands at 275 k-points) on 16 vCPUs (AMD EPYC), summing to 4.2 min.", "BoltzTraP2, band interpolation and Boltzmann transport (16 atoms, 5 bands, 688 irreducible k-points): 26 s on 4 vCPUs (AMD EPYC).", "Together these used 69 vCPU-minutes."]}}